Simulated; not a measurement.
{"formula": "HfC", "space_group": "Fm-3m", "property": "relaxed structure and ground state", "method": {"name": "rev-vdW-DF2", "program": "VASP 6.6.1", "in_general": "The crystal is relaxed with density functional theory in VASP, a plane-wave PAW code, using rev-vdW-DF2, a nonlocal van der Waals functional, with spin. DFT starts from a learned potential's guess (PET-MAD or PET-OMat) where that lies near the starting structure, and from the starting structure too where the guess goes far. A few collinear magnetic orders are tried wherever a moment survives, and the relaxation keeps the starting symmetry unless such an order lowers it. All this is at 0 K, for perfectly ordered crystals, without zero-point energy, spin–orbit coupling or a Hubbard U. VASP gives the energies, forces and stresses, and our own optimiser moves the atoms and the cell, with the stress corrected for the finite cutoff."}, "structure": {"cell": {"a": 4.635}, "sites": [["Hf", "4a", 0, 0, 0], ["C", "4b", 0.5, 0.5, 0.5]], "relaxed_in": "rev-vdW-DF2", "starting_structure": "a calculated one from the Materials Project", "before_relaxation": {"space_group": "Fm-3m", "cell": {"a": 4.634}, "sites": [["Hf", "4a", 0, 0, 0], ["C", "4b", 0.5, 0.5, 0.5]]}}, "values": {"volume_Å3_per_atom": 12.44, "density_g_per_cm3": 12.71, "formation_energy_eV_per_atom": -1.021, "band_gap_eV": 0.0, "magnetic_order": "none"}, "notes_on_the_results": {"notes": ["Relaxed HfC: space group Fm-3m, 2 atoms in the primitive cell, 12.44 Å³ per atom, 12.71 g/cm³", "Neighbours: Hf has 6 C at 2.32 Å and 12 Hf at 3.28 Å [HfC₆ octahedron]. C has 6 Hf at 2.32 Å.", "Formation energy: −1.021 eV per atom, from hcp Hf (space group P6_3/mmc) and graphite (space group P6_3/mmc).", "Magnetism: no moments. No lower state came from starting with parallel spins.", "Band gap (rev-vdW-DF2): none, so it is a metal. Its electrons could fill whole bands, but these overlap the next by at least 1.45 eV. The density of states at the Fermi level, averaged over about 0.1 eV, is 0.14 per eV per atom."]}, "run_times": {"this_calculation": ["VASP, rev-vdW-DF2 single point, 3 runs (2 atoms, light settings): from 12 s (6×6×6 k-mesh, spin-polarised) to 52 s (12×12×12 k-mesh) on 16 vCPUs (AMD EPYC), summing to 1.9 min.", "The learned potential PET-OMat, finite-difference Hessian to precondition DFT's relaxation, 2 runs (2 atoms): 9 to 10 s each on 4 vCPUs (AMD EPYC).", "VASP, rev-vdW-DF2 relaxation, 2 runs (2 atoms): 21 s (12×12×12 k-mesh, 2 steps) and 45 s (16×16×16 k-mesh, 3 steps) on 16 vCPUs.", "VASP, rev-vdW-DF2 single point with band energies (2 atoms, 12×12×12 k-mesh, bands at 145 k-points): 30 s on 16 vCPUs (AMD EPYC).", "Together these used 58 vCPU-minutes."]}}